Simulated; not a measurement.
{"formula": "La2AgZn3Al4", "space_group": "P-4m2", "property": "electric field gradients and quadrupole couplings", "method": {"name": "r²SCAN", "program": "dft", "known_error": "In our tests on 74 crystals, 83 quadrupole couplings of various elements lay typically 10% from the measured ones, and within 25% four times in five, though small ones can be far off."}, "notes": ["The gradients are for atoms at rest. Vzz is the tensor's principal value of largest size. A coupling is the size of eQVzz/h, for the isotope's tabulated quadrupole moment Q (Stone, IAEA, INDC(NDS)-0833, 2021). A site's number counts its element's sites in the structure's order."], "caution": "Some of these results are doubtful; see the notes after them.", "structure": {"cell": {"a": 4.337, "c": 10.768}, "sites": [["La", "2g", 0, 0.5, 0.2521], ["Ag", "1a", 0, 0, 0], ["Zn", "1b", 0.5, 0.5, 0], ["Zn", "2g", 0, 0.5, 0.6344], ["Al", "1c", 0.5, 0.5, 0.5], ["Al", "1d", 0, 0, 0.5], ["Al", "2g", 0, 0.5, 0.8687]], "relaxed_in": "r²SCAN", "starting_structure": "a calculated one from the Alexandria database"}, "values": {"sites": {"La": {"Vzz_1e21_V_per_m2": 5.46, "asymmetry": 0.35, "isotope": "139La", "quadrupole_coupling_size_MHz": 27.2, "highest_NQR_line_MHz": 5.76}, "Ag": {"Vzz_1e21_V_per_m2": -5.44, "asymmetry": 0.0}, "Zn1": {"Vzz_1e21_V_per_m2": -3.13, "asymmetry": 0.0, "isotope": "67Zn", "quadrupole_coupling_size_MHz": 9.24, "highest_NQR_line_MHz": 2.77}, "Zn2": {"Vzz_1e21_V_per_m2": 0.61, "asymmetry": 0.14, "isotope": "67Zn", "quadrupole_coupling_size_MHz": 1.79, "highest_NQR_line_MHz": 0.536}, "Al1": {"Vzz_1e21_V_per_m2": -1.96, "asymmetry": 0.0, "Vzz_axis": "along c", "isotope": "27Al", "quadrupole_coupling_size_MHz": 6.93, "highest_NQR_line_MHz": 2.08}, "Al2": {"Vzz_1e21_V_per_m2": -1.87, "asymmetry": 0.0, "Vzz_axis": "along c", "isotope": "27Al", "quadrupole_coupling_size_MHz": 6.62, "highest_NQR_line_MHz": 1.99}, "Al3": {"Vzz_1e21_V_per_m2": 0.43, "asymmetry": 0.61, "Vzz_axis": "along c (towards a neighbouring Zn)", "isotope": "27Al", "quadrupole_coupling_size_MHz": 1.51, "highest_NQR_line_MHz": 0.427}}}, "ground_state": {"method": "r²SCAN", "program": "dft", "energy_above_hull_meV_per_atom": 23, "magnetic_order": "none"}, "notes_on_the_results": {"notes": ["At Al3, a coarser mesh of k-points changes the gradient by 6%.", "By Löwdin's projections, Al1's p orbital along the axis of Vzz holds 1.02 electrons, and the two across it 0.82 each on average; Al2's p orbital along the axis of Vzz holds 1.01 electrons, and the two across it 0.82 each on average; Al3's p orbital along the axis of Vzz holds 0.93 electrons, and the two across it 0.94 each on average. These counts move charge from anions to cations, so they compare only between sites with like neighbours, and to about 0.03 electron. In our tests such counts followed large changes of a gradient, but not always those of about 10%.", "At La, Ag, Zn1 and Zn2, a coarser mesh of k-points may change the gradient by up to a quarter, or by 0.04 × 10²¹ V/m² where it is small."]}, "run_times": {"this_property": ["r²SCAN single point with electric field gradients, 2 runs (10 atoms): 13 s (968 k-points) and 17 s (1,960 k-points) on 16 vCPUs (AMD EPYC).", "r²SCAN single point (10 atoms, 432 k-points): 23 s on 4 vCPUs (AMD EPYC).", "Together these used 9.5 vCPU-minutes."]}}